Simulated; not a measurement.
{"formula": "V5Se2S2", "space_group": "C2/m", "property": "electric field gradients and quadrupole couplings", "method": {"name": "r²SCAN", "program": "dft", "known_error": "In our tests on 74 crystals, none a known magnet or with a U, 83 quadrupole couplings lay typically 10% from the measured ones, but small ones can be far off, and in four salts with nearly degenerate d orbitals Fe's Mössbauer splittings were mostly 1.6 to 3 times too large."}, "notes": ["The gradients are for atoms at rest. Vzz is the tensor's principal value of largest size. A coupling is the size of eQVzz/h, for the isotope's tabulated quadrupole moment Q (Stone, IAEA, INDC(NDS)-0833, 2021). A site's number counts its element's sites in the structure's order.", "The gradients are those of the magnetic state, whose order, uneven filling of the orbitals or slight distortion can give a site a gradient or an asymmetry that the structure's symmetry forbids. Where it makes a site's atoms differ, the largest is given. An NQR line leaves out the hyperfine field of that order, which would split it.", "The remaining notes are on the crystal's structure and ground state.", "r²SCAN can give a metal moments that are too large, or that the real one lacks, and can choose the wrong order.", "r²SCAN's large moments on V made several metals' volumes over 5% too large in our tests."], "caution": "Some of these results are doubtful; see the notes after them.", "structure": {"cell": {"a": 12.967, "b": 3.516, "c": 9.103, "beta": 133.08}, "sites": [["V", "2a", 0, 0, 0], ["V", "4i", 0.3112, 0, 0.6975], ["V", "4i", 0.3813, 0, 0.0777], ["Se", "4i", 0.0626, 0, 0.3463], ["S", "4i", 0.2564, 0, 0.1873]], "relaxed_in": "r²SCAN", "starting_structure": "a calculated one, made by putting other elements into a structure from the Materials Project or the Crystallography Open Database and relaxing it with the learned potential PET-OMat"}, "values": {"sites": {"V1": {"Vzz_1e21_V_per_m2": -3.69, "asymmetry": 0.46, "Vzz_axis": "along b", "isotope": "51V", "quadrupole_coupling_size_MHz": 4.64, "highest_NQR_line_MHz": 0.972}, "V2": {"Vzz_1e21_V_per_m2": 1.86, "asymmetry": 0.31, "Vzz_axis": "along b", "isotope": "51V", "quadrupole_coupling_size_MHz": 2.34, "highest_NQR_line_MHz": 0.495}, "V3": {"Vzz_1e21_V_per_m2": 2.12, "asymmetry": 0.87, "Vzz_axis": "along b", "isotope": "51V", "quadrupole_coupling_size_MHz": 2.67, "highest_NQR_line_MHz": 0.526}, "Se": {"Vzz_1e21_V_per_m2": 4.16, "asymmetry": 0.89}, "S": {"Vzz_1e21_V_per_m2": 1.03, "asymmetry": 0.25, "isotope": "33S", "quadrupole_coupling_size_MHz": 1.73, "highest_NQR_line_MHz": 0.872}}}, "ground_state": {"method": "r²SCAN", "program": "dft", "energy_above_hull_meV_per_atom": 83, "magnetic_order": "antiferromagnetic"}, "notes_on_the_results": {"notes": ["By Löwdin's projections, V1's d orbitals hold 4.04 electrons, and dxy + dx²−y² − (dxz + dyz)/2 − dz² is −0.13, with z along the axis of Vzz; V2's d orbitals hold 3.93 electrons, and dxy + dx²−y² − (dxz + dyz)/2 − dz² is +0.11, with z along the axis of Vzz; V3's d orbitals hold 3.93 electrons, and dxy + dx²−y² − (dxz + dyz)/2 − dz² is +0.10, with z along the axis of Vzz. These counts move charge from anions to cations, so they compare only between sites with like neighbours, and to about 0.03 electron. A positive imbalance makes Vzz more positive, but uneven p orbitals, which aren't counted, often outweigh it.", "At Se and S, a coarser mesh of k-points may change the gradient by up to a quarter, or by 0.04 × 10²¹ V/m² where it is small.", "Where the asymmetry is near 1, Vzz's sign and axis say little.", "The remaining notes are on the crystal's structure and ground state.", "The ground state's bands, in r²SCAN, touch or overlap only slightly, and that functional can close a real gap."]}, "run_times": {"this_property": ["r²SCAN single point with electric field gradients, 2 runs (18 atoms, spin-polarised): 2.3 min (288 k-points) and 3.0 min (600 k-points) on 16 vCPUs.", "r²SCAN single point (18 atoms, 288 k-points, spin-polarised): 1.9 min on 16 vCPUs (AMD EPYC).", "Together these used 1.9 vCPU-hours."]}}